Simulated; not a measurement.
{"series": "Ions by the loss of X from NiCpX, in the gas", "what_changes": "the ligand X", "about": "These values are gathered from the members' own records, and the series may have further members that aren't given here. A pair of members is compared in the methods that have both. The methods disagree on it if two put it in opposite orders, each by more than any stated margin, and it's otherwise too close to tell if one is within that margin. Signs are counted likewise. A percentage is null where the mean size is within the margin. Agreement between methods doesn't show that they're right.", "quantities": [{"quantity": "the threshold at 0 K of dissociative attachment, with the electron on what is lost, in eV", "methods_and_checks": ["A threshold is the least energy that an electron has to bring for the parts at rest, with no barrier or resonance calculated, and a negative one means that the step gives out energy. Single points in PySCF, in a triple-zeta basis with diffuse functions (quadruple zeta for CCSD(T)), on ωB97X-D3(BJ) structures, with a shared spin–orbit shift and, unless the value is vertical, zero-point energy. A member may never have been made. Each ion has the lowest form that any start reached. Other isomers weren't searched for, and may lie lower. Thresholds of attachment aren't checked against measurements."], "members": [{"member": "e⁻ + NiCp2 → NiCp + Cp⁻ (X = Cp)", "ωB97M-V": 1.6, "PBE0-D3(BJ)": 1.75, "r²SCAN-D4": 2.12, "B2GP-PLYP-D3(BJ)": 1.17}, {"member": "e⁻ + NiCp(allyl) → NiCp + allyl⁻ (X = allyl, allyl)", "ωB97M-V": 2.33, "PBE0-D3(BJ)": 2.48, "r²SCAN-D4": 3.16, "B2GP-PLYP-D3(BJ)": 2.89}, {"member": "e⁻ + NiCpH → NiCp + H⁻ (X = H)", "ωB97M-V": 1.98, "PBE0-D3(BJ)": 2.22, "r²SCAN-D4": 2.45, "B2GP-PLYP-D3(BJ)": 1.67, "CCSD(T)": 2.04}, {"member": "e⁻ + NiCpF → NiCp + F⁻ (X = F)", "ωB97M-V": 1.78, "PBE0-D3(BJ)": 1.94, "r²SCAN-D4": 2.25, "B2GP-PLYP-D3(BJ)": 1.29, "CCSD(T)": 1.9}, {"member": "e⁻ + NiCp(OH) → NiCp + OH⁻ (X = OH, hydroxo)", "ωB97M-V": 2.24, "PBE0-D3(BJ)": 2.44, "r²SCAN-D4": 2.73, "B2GP-PLYP-D3(BJ)": 1.75, "CCSD(T)": 2.33}], "agreement": {"margin": 0.05, "all methods": {"on_each_member's_sign": {"agree": 5, "disagree": 0}, "on_each_pair's_order": {"agree": 9, "disagree": 0, "too_close_to_tell": 1}}, "PBE0-D3(BJ) against ωB97M-V": {"on_each_member's_sign": {"agree": 5, "disagree": 0}, "on_each_pair's_order": {"agree": 9, "disagree": 0, "too_close_to_tell": 1}, "mean_difference": 0.18, "mean_absolute_difference_as_percent_of_the_mean_size": 9.1, "mean_absolute_difference_in_changes_between_members_as_percent_of_their_mean_size": 12.0}, "r²SCAN-D4 against ωB97M-V": {"on_each_member's_sign": {"agree": 5, "disagree": 0}, "on_each_pair's_order": {"agree": 10, "disagree": 0}, "mean_difference": 0.556, "mean_absolute_difference_as_percent_of_the_mean_size": 28.0, "mean_absolute_difference_in_changes_between_members_as_percent_of_their_mean_size": 40.1}, "B2GP-PLYP-D3(BJ) against ωB97M-V": {"on_each_member's_sign": {"agree": 5, "disagree": 0}, "on_each_pair's_order": {"agree": 10, "disagree": 0}, "mean_difference": -0.232, "mean_absolute_difference_as_percent_of_the_mean_size": 23.0, "mean_absolute_difference_in_changes_between_members_as_percent_of_their_mean_size": 118.8}, "CCSD(T) against ωB97M-V": {"on_each_member's_sign": {"agree": 3, "disagree": 0}, "on_each_pair's_order": {"agree": 3, "disagree": 0}, "mean_difference": 0.09, "mean_absolute_difference_as_percent_of_the_mean_size": 4.5, "mean_absolute_difference_in_changes_between_members_as_percent_of_their_mean_size": 13.0}}}, {"quantity": "the threshold at 0 K of dissociative ionisation, in eV", "methods_and_checks": ["A threshold is the least energy that an electron has to bring for the parts at rest, with no barrier or resonance calculated, and a negative one means that the step gives out energy. Single points in PySCF, in a triple-zeta basis with diffuse functions (quadruple zeta for CCSD(T)), on ωB97X-D3(BJ) structures, with a shared spin–orbit shift and, unless the value is vertical, zero-point energy. A member may never have been made. Each ion has the lowest form that any start reached. Other isomers weren't searched for, and may lie lower. The check that follows covers only the members that are marked as within it. On 16 measured thresholds of dissociative ionisation (of halomethanes, three hydrides and three carbonyls), ωB97M-V is off by a mean of 0.25 eV (2.1%), which passes the limit of 3% that was set beforehand, as do its trends."], "members": [{"member": "e⁻ + NiCp2 → NiCp⁺ + Cp + 2 e⁻ (X = Cp)", "ωB97M-V": 10.31, "PBE0-D3(BJ)": 10.25, "r²SCAN-D4": 10.41, "B2GP-PLYP-D3(BJ)": 10.41}, {"member": "e⁻ + NiCp(allyl) → NiCp⁺ + allyl + 2 e⁻ (X = allyl, allyl)", "note": "The double hybrid lies 0.65 eV outside the other functionals' range for this value. Either side may be wrong, as where one determinant describes a species badly. ", "ωB97M-V": 9.74, "PBE0-D3(BJ)": 9.65, "r²SCAN-D4": 10.11, "B2GP-PLYP-D3(BJ)": 10.76}, {"member": "e⁻ + NiCpH → NiCp⁺ + H + 2 e⁻ (X = H)", "ωB97M-V": 9.67, "PBE0-D3(BJ)": 9.57, "r²SCAN-D4": 9.74, "B2GP-PLYP-D3(BJ)": 9.58, "CCSD(T)": 9.69}, {"member": "e⁻ + NiCpF → NiCp⁺ + F + 2 e⁻ (X = F)", "ωB97M-V": 12.04, "PBE0-D3(BJ)": 11.93, "r²SCAN-D4": 12.14, "B2GP-PLYP-D3(BJ)": 12.04, "CCSD(T)": 12.17}, {"member": "e⁻ + NiCp(OH) → NiCp⁺ + OH + 2 e⁻ (X = OH, hydroxo)", "ωB97M-V": 10.87, "PBE0-D3(BJ)": 10.78, "r²SCAN-D4": 10.95, "B2GP-PLYP-D3(BJ)": 10.88, "CCSD(T)": 11.03}], "agreement": {"margin": 0.05, "all methods": {"on_each_member's_sign": {"agree": 5, "disagree": 0}, "on_each_pair's_order": {"agree": 9, "disagree": 1}}, "PBE0-D3(BJ) against ωB97M-V": {"on_each_member's_sign": {"agree": 5, "disagree": 0}, "on_each_pair's_order": {"agree": 10, "disagree": 0}, "mean_difference": -0.09, "mean_absolute_difference_as_percent_of_the_mean_size": 0.9, "mean_absolute_difference_in_changes_between_members_as_percent_of_their_mean_size": 1.9}, "r²SCAN-D4 against ωB97M-V": {"on_each_member's_sign": {"agree": 5, "disagree": 0}, "on_each_pair's_order": {"agree": 10, "disagree": 0}, "mean_difference": 0.144, "mean_absolute_difference_as_percent_of_the_mean_size": 1.4, "mean_absolute_difference_in_changes_between_members_as_percent_of_their_mean_size": 10.6}, "B2GP-PLYP-D3(BJ) against ωB97M-V": {"on_each_member's_sign": {"agree": 5, "disagree": 0}, "on_each_pair's_order": {"agree": 9, "disagree": 1}, "mean_difference": 0.208, "mean_absolute_difference_as_percent_of_the_mean_size": 2.3, "mean_absolute_difference_in_changes_between_members_as_percent_of_their_mean_size": 39.5}, "CCSD(T) against ωB97M-V": {"on_each_member's_sign": {"agree": 3, "disagree": 0}, "on_each_pair's_order": {"agree": 3, "disagree": 0}, "mean_difference": 0.103, "mean_absolute_difference_as_percent_of_the_mean_size": 1.0, "mean_absolute_difference_in_changes_between_members_as_percent_of_their_mean_size": 5.9}}}, {"quantity": "the threshold at 0 K of dissociative attachment, with the electron on what remains, in eV", "methods_and_checks": ["A threshold is the least energy that an electron has to bring for the parts at rest, with no barrier or resonance calculated, and a negative one means that the step gives out energy. Single points in PySCF, in a triple-zeta basis with diffuse functions (quadruple zeta for CCSD(T)), on ωB97X-D3(BJ) structures, with a shared spin–orbit shift and, unless the value is vertical, zero-point energy. A member may never have been made. Each ion has the lowest form that any start reached. Other isomers weren't searched for, and may lie lower. Thresholds of attachment aren't checked against measurements."], "members": [{"member": "e⁻ + NiCp2 → NiCp⁻ + Cp (X = Cp)", "note": "The singlet of NiCp⁻ lies too close to its triplet to be sure of its spin.", "ωB97M-V": 2.77, "PBE0-D3(BJ)": 2.73, "r²SCAN-D4": 2.9, "B2GP-PLYP-D3(BJ)": 2.31}, {"member": "e⁻ + NiCp(allyl) → NiCp⁻ + allyl (X = allyl, allyl)", "note": "The singlet of NiCp⁻ lies too close to its triplet to be sure of its spin.", "ωB97M-V": 2.21, "PBE0-D3(BJ)": 2.13, "r²SCAN-D4": 2.6, "B2GP-PLYP-D3(BJ)": 2.66}, {"member": "e⁻ + NiCpH → NiCp⁻ + H (X = H)", "note": "The singlet of NiCp⁻ lies too close to its triplet to be sure of its spin.", "ωB97M-V": 2.14, "PBE0-D3(BJ)": 2.05, "r²SCAN-D4": 2.23, "B2GP-PLYP-D3(BJ)": 1.48, "CCSD(T)": 2.03}, {"member": "e⁻ + NiCpF → NiCp⁻ + F (X = F)", "note": "The singlet of NiCp⁻ lies too close to its triplet to be sure of its spin.", "ωB97M-V": 4.51, "PBE0-D3(BJ)": 4.41, "r²SCAN-D4": 4.63, "B2GP-PLYP-D3(BJ)": 3.94, "CCSD(T)": 4.51}, {"member": "e⁻ + NiCp(OH) → NiCp⁻ + OH (X = OH, hydroxo)", "note": "The singlet of NiCp⁻ lies too close to its triplet to be sure of its spin.", "ωB97M-V": 3.33, "PBE0-D3(BJ)": 3.27, "r²SCAN-D4": 3.44, "B2GP-PLYP-D3(BJ)": 2.78, "CCSD(T)": 3.37}], "agreement": {"margin": 0.05, "all methods": {"on_each_member's_sign": {"agree": 5, "disagree": 0}, "on_each_pair's_order": {"agree": 9, "disagree": 1}}, "PBE0-D3(BJ) against ωB97M-V": {"on_each_member's_sign": {"agree": 5, "disagree": 0}, "on_each_pair's_order": {"agree": 10, "disagree": 0}, "mean_difference": -0.074, "mean_absolute_difference_as_percent_of_the_mean_size": 2.5, "mean_absolute_difference_in_changes_between_members_as_percent_of_their_mean_size": 2.6}, "r²SCAN-D4 against ωB97M-V": {"on_each_member's_sign": {"agree": 5, "disagree": 0}, "on_each_pair's_order": {"agree": 10, "disagree": 0}, "mean_difference": 0.168, "mean_absolute_difference_as_percent_of_the_mean_size": 5.6, "mean_absolute_difference_in_changes_between_members_as_percent_of_their_mean_size": 10.6}, "B2GP-PLYP-D3(BJ) against ωB97M-V": {"on_each_member's_sign": {"agree": 5, "disagree": 0}, "on_each_pair's_order": {"agree": 9, "disagree": 1}, "mean_difference": -0.358, "mean_absolute_difference_as_percent_of_the_mean_size": 18.0, "mean_absolute_difference_in_changes_between_members_as_percent_of_their_mean_size": 39.8}, "CCSD(T) against ωB97M-V": {"on_each_member's_sign": {"agree": 3, "disagree": 0}, "on_each_pair's_order": {"agree": 3, "disagree": 0}, "mean_difference": -0.0233, "mean_absolute_difference_as_percent_of_the_mean_size": 1.5, "mean_absolute_difference_in_changes_between_members_as_percent_of_their_mean_size": 6.3}}}]}